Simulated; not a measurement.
{"formula": "Cu8AuAl2", "space_group": "C2/m", "property": "relaxed structure and formation energy", "method": {"name": "r²SCAN", "program": "dft", "known_error": "On alloys and other crystals with few anions or none in our tests, it missed measured formation enthalpies by 0.05 eV per atom and volumes by 1.5% on average. Its competing phases and elements may have used any of our builds. Put on one zero, their energies agreed within 0.13 meV per atom in nine of ten, but about one magnetic run in fifty ended in another state."}, "notes": ["A learned potential took the relaxation's first steps, and DFT finished it. No distortion of lower symmetry was looked for, except any that an order of spins or orbitals brings, so the crystal may be unstable against one.", "The values with spin–orbit coupling rest on a further run, with no atom moved. All the others leave it out.", "The hull is built from a list of measured and predicted phases of these elements, in the same method. Most of those were relaxed by a learned potential and then loosely by DFT, which in a few left the potential's cell as it was.", "In our tests the cohesive energies of 22 transition metals missed by 0.4 eV per atom on average, and a compound carries its elements' errors in proportion.", "The states at the Fermi level are averaged over about 0.1 eV.", "A label such as Cu1 counts that element's sites, in the structure's order.", "The formation energy is relative to fcc Cu, fcc Au and fcc Al.", "Our list of phases has no other structure of this formula, so none was compared."], "structure": {"cell": {"a": 13.233, "b": 3.684, "c": 5.921, "beta": 106.85}, "sites": [["Cu", "4i", 0.0929, 0, 0.4613], ["Cu", "4i", 0.1824, 0, 0.9098], ["Cu", "4i", 0.3573, 0, 0.8045], ["Cu", "4i", 0.4551, 0, 0.2821], ["Au", "2a", 0, 0, 0], ["Al", "4i", 0.2763, 0, 0.3496]], "relaxed_in": "r²SCAN", "before_relaxation": {"source": "a calculated one from the Alexandria database", "space_group": "C2/m", "cell": {"a": 13.436, "b": 3.738, "c": 5.958, "beta": 106.69}, "sites": [["Cu", "4i", 0.0934, 0, 0.4621], ["Cu", "4i", 0.1827, 0, 0.9106], ["Cu", "4i", 0.3568, 0, 0.8027], ["Cu", "4i", 0.4546, 0, 0.2811], ["Au", "2a", 0, 0, 0], ["Al", "4i", 0.2766, 0, 0.349]]}}, "values": {"formation_energy_eV_per_atom": -0.124, "energy_above_hull_meV_per_atom": 39, "cohesive_energy_eV_per_atom": 3.92, "band_gap_eV": 0.0, "states_at_fermi_level_per_eV_per_atom": 0.29, "unenhanced_sommerfeld_coefficient_mJ_per_K2_per_mol_of_atoms": 0.68, "density_g_per_cm3": 9.13, "volume_Å3_per_atom": 12.56, "magnetic_order": "none", "formation_energy_with_spin_orbit_eV_per_atom": -0.128, "band_gap_with_spin_orbit_eV": 0.0, "states_at_fermi_level_with_spin_orbit_per_eV_per_atom": 0.29, "dimensions_of_bonding": 3, "is_polar": false, "nearest_neighbours_Å": {"Cu–Al": 2.51, "Cu–Cu": 2.51, "Cu–Au": 2.62}, "neighbours": {"Cu1": "3 Al (2 at 2.55 and 1 at 2.69 Å), 8 Cu (3 at 2.58, 2 at 2.59 and 3 at 2.63 Å) and 1 Au at 2.65 Å [cuboctahedron]", "Cu2": "3 Al (1 at 2.54 and 2 at 2.56 Å), 8 Cu at 2.57 to 2.65 Å and 1 Au at 2.62 Å [cuboctahedron]", "Cu3": "3 Al (2 at 2.53 and 1 at 2.59 Å), 7 Cu at 2.57 to 2.75 Å and 2 Au at 2.65 Å [cuboctahedron]", "Cu4": "9 Cu at 2.51 to 2.75 Å, 1 Al at 2.51 Å and 2 Au at 2.67 Å [cuboctahedron]", "Au": "12 Cu (2 at 2.62, 6 at 2.65 and 4 at 2.67 Å) [cuboctahedron]", "Al": "10 Cu at 2.51 to 2.69 Å and 2 Al at 2.79 Å [cuboctahedron]"}, "shortest_distances_of_other_pairs_Å": {"Au–Al": 3.64, "Au–Au": 3.68}, "lowest_mixture_of_other_formulas": [{"formula": "Cu5Al", "space_group": "P-62m", "share_of_atoms": 0.636, "formation_energy_eV_per_atom": -0.137, "structure_is_from": "Alexandria"}, {"formula": "Cu2AuAl", "space_group": "Pmmn", "share_of_atoms": 0.303, "formation_energy_eV_per_atom": -0.245, "structure_is_by_analogy": true}, {"formula": "Cu3Au", "space_group": "Pm-3m", "share_of_atoms": 0.061, "formation_energy_eV_per_atom": -0.041, "structure_is_from": "the Materials Project"}], "energy_above_that_mixture_meV_per_atom": 39}, "notes_on_the_results": {"notes": ["No lower state came from starting with parallel spins."]}, "run_times": {"relaxation_and_ground_state": ["The learned potential PET-MAD, first guess at the structure, which DFT may not use (11 atoms): 12 s on 4 vCPUs (Intel Xeon).", "r²SCAN single point, 2 runs (11 atoms): 16 s (240 k-points, light settings) and 19 s (72 k-points, spin-polarised) on 4 vCPUs (AMD EPYC).", "r²SCAN single point, 3 runs (11 atoms): from 9 s (240 k-points, spin-polarised, light settings) to 15 s (756 k-points) on 16 vCPUs (AMD EPYC), summing to 35 s.", "r²SCAN relaxation, 2 runs (11 atoms): 16 s (336 k-points, 6 steps) and 26 s (756 k-points, 5 steps) on 16 vCPUs (AMD EPYC).", "r²SCAN single point with band energies (11 atoms, 360 k-points, bands at 463 k-points): 23 s on 16 vCPUs (AMD EPYC).", "r²SCAN single point with density of states (11 atoms, 144 k-points, 1,152-point k-mesh for the density of states): 14 s on 16 vCPUs (AMD EPYC).", "r²SCAN+SOC single point with density of states (11 atoms, 144 k-points, 1,152-point k-mesh for the density of states): 48 s on 16 vCPUs (AMD EPYC).", "Together these used 46 vCPU-minutes."]}}